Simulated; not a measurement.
{"formula": "PdAu4Zn", "space_group": "C2/m", "property": "band gap", "method": {"name": "HSE06, without phonons or spin–orbit coupling", "program": "dft", "known_error": "In our tests HSE06 closed several narrow gaps, of up to 0.3 eV, and an optical one of 0.75 eV. A zero can also be false where the real crystal has a lower symmetry."}, "values": {"band_gap_eV": 0.0, "band_gap_with_spin_orbit_eV": null}, "structure": {"cell": {"a": 9.103, "b": 4.016, "c": 5.704, "beta": 108.9}, "sites": [["Pd", "2a", 0, 0, 0], ["Au", "4i", 0.3345, 0, 0.6676], ["Au", "4i", 0.3391, 0, 0.1742], ["Zn", "2c", 0, 0, 0.5]], "relaxed_in": "r²SCAN", "starting_structure": "a calculated one from the Alexandria database"}, "ground_state": {"method": "r²SCAN", "program": "dft", "energy_above_hull_meV_per_atom": 32, "band_gap_eV": 0.0, "band_gap_with_spin_orbit_eV": 0.0, "magnetic_order": "none"}, "notes_on_the_results": {"notes": ["HSE06 with spin–orbit coupling wasn't run, since so plain a metal would have no gap with it either."]}, "run_times": {"this_property": ["HSE06 single point with band energies (6 atoms, 240 k-points, bands at 11 k-points): 78 s on 16 vCPUs (Intel Xeon)."]}}